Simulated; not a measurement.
{"formula": "Na3NbO4", "space_group": "P2/c", "property": "orbital make-up of the electronic states", "method": {"name": "r²SCAN, with Löwdin's projections of the states", "program": "our DFT code", "known_error": "In our tests on 61 crystals, our DFT code and VASP agreed within 0.05 eV on a centre and 1 point on a share nine times in ten, but another choice of orbitals often changes a share by 10 to 60% of itself, and typically moves a centre by 0.1 eV, or by 0.3 for an early metal's d and 0.7 for a metal's p."}, "notes": ["Our DFT code projects the states on free atoms' orbitals, made orthogonal by Löwdin's method, and our own script averages over energy, so counts and shares are approximate.", "A shell's centre is the mean energy of the middle 80% of its filled states, over all its element's atoms, and its marks are the means around their 10% and 90% points. Its count includes its share of the bonds, so a formally empty shell has one too.", "What a shell has below the lowest energy that is counted, as in the 2s bands of N, O and F, is left out, so its count can be short.", "Energies are from the valence-band top, and states are counted down to −12 eV. A shell may have gaps between its marks, so its centre is a mean and needn't be a level. Weight in a distant band can pull a mark far out, and the centre too.", "The shares of the highest filled and the lowest empty state are means over any states that are degenerate with them. Those within 0.3 eV can differ, since a flatter band nearby can outweigh that state.", "The rest of the states lies in shells that aren't named, such as most elements' outer s, or in no orbital, as between the atoms. Most metals' empty p shells aren't projected on, so their neighbours' counts and shares take in part of that weight.", "The remaining notes are on the crystal's structure and ground state.", "In a wide-gap oxide of Ti, V, Nb, Ta, Mo or W, the gap in r²SCAN is typically 0 to 15% below the measured edge of absorption, by our tests."], "caution": "The crystal's structure or ground state is in some doubt; see the notes after the results.", "values": {"filled_shells": {"Nb 4d": {"electrons_per_atom": 2.6, "centre_eV": -2.99, "lower_mark_eV": -3.7, "upper_mark_eV": -1.8}, "O 2p": {"electrons_per_atom": 5.1, "centre_eV": -1.49, "lower_mark_eV": -3.4, "upper_mark_eV": -0.2}}, "shares_within_0.3_eV_of_the_valence_band_top_percent": {"O 2p": 97, "the rest": 2}, "shares_within_0.3_eV_of_the_conduction_band_bottom_percent": {"Nb 4d": 74, "O 2p": 19, "the rest": 7}, "shares_of_the_highest_filled_state_percent": {"O 2p": 98, "the rest": 2}, "shares_of_the_lowest_empty_state_percent": {"Nb 4d": 77, "O 2p": 13, "the rest": 10}}, "structure": {"cell": {"a": 5.739, "b": 6.539, "c": 5.437, "beta": 109.39}, "sites": [["Na", "2e", 0, 0.1179, 0.25], ["Na", "2e", 0, 0.6218, 0.25], ["Na", "2f", 0.5, 0.8769, 0.25], ["Nb", "2f", 0.5, 0.357, 0.25], ["O", "4g", 0.2763, 0.164, 0.0405], ["O", "4g", 0.3008, 0.3989, 0.4891]], "relaxed_in": "r²SCAN", "starting_structure": "a calculated one from the Open Quantum Materials Database"}, "ground_state": {"method": "r²SCAN", "program": "our DFT code", "energy_above_hull_meV_per_atom": 8, "magnetic_order": "none"}, "notes_on_the_results": {"notes": ["The remaining notes are on the crystal's structure and ground state.", "The crystal lies 8 meV per atom above another structure of this formula, a measured one (COD 1572650) in space group C2/m."]}, "run_times": {"this_property": ["Our DFT code, r²SCAN single point with density of states (16 atoms, 100 k-points, 990-point k-mesh for the density of states): 31 s on 16 vCPUs (Intel Xeon)."]}}